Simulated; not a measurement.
{"formula": "C19H38O7", "space_group": "P1", "property": "effective masses", "method": {"name": "r²SCAN+rVV10 without spin–orbit coupling or phonons, as the bare bands' conductivity masses, averaged over each edge's carriers at 300 K", "program": "The DFT code and BoltzTraP2 26.3.1"}, "notes": ["A carrier's mass is the harmonic mean over directions.", "The distance to the next band is the least at one k-point, among the states within 0.1 eV of the edge.", "A density-of-states mass gives the effective density of states at 300 K, and can lie under the conductivity mass where a band isn't parabolic.", "Values are capped at 50 mₑ. A heavier mass is only rough, and the interpolation's noise can make it far too light.", "Coordinates of k are in the reciprocal axes of the conventional cell.", "The remaining notes are on the crystal's structure and ground state.", "In a crystal of molecules, the gap in r²SCAN+rVV10 was typically 35 to 45% narrower than by G₀W₀ in our tests."], "caution": "Some of these results are doubtful; see the notes after them.", "values": {"electron_mass_mₑ": 1.7, "electron_masses_by_direction_mₑ": {"at 15° from the normal to the ac plane": 1.0, "at 5° from a": 1.4, "normal to the ab plane": 37}, "electron_density_of_states_mass_mₑ": 2.1, "effective_density_of_conduction_states_at_300_K_per_cm3": 7.7e+19, "conduction_bottom_at": "zone-boundary point k = (0, 0, 0.5)", "distance_to_the_next_conduction_band_eV": 0.76, "hole_mass_mₑ": 8.8, "hole_masses_by_direction_mₑ": {"at 12° from [1−10]": 4.6, "at 2° from [110]": 8.1, "normal to the ab plane": "over 50"}, "hole_density_of_states_mass_mₑ": 6.6, "effective_density_of_valence_states_at_300_K_per_cm3": 4.2e+20, "valence_top_at": "Γ", "distance_to_the_next_valence_band_eV": 0.55}, "structure": {"cell": {"a": 5.649, "b": 7.119, "c": 12.615, "alpha": 74.35, "beta": 82.54, "gamma": 69.3}, "sites": [["C", "1a", 0, 0, 0], ["C", "1a", 0.0045, 0.9961, 0.7662], ["C", "1a", 0.0505, 0.7882, 0.6156], ["C", "1a", 0.0966, 0.3104, 0.8691], ["C", "1a", 0.0941, 0.0331, 0.0998], ["C", "1a", 0.1019, 0.7981, 0.8558], ["C", "1a", 0.2032, 0.8293, 0.9528], ["C", "1a", 0.5781, 0.3105, 0.6311], ["C", "1a", 0.6844, 0.3586, 0.7228], ["C", "1a", 0.6803, 0.3539, 0.9697], ["C", "1a", 0.6804, 0.0414, 0.5139], ["C", "1a", 0.7646, 0.3865, 0.0719], ["C", "1a", 0.7794, 0.1452, 0.5822], ["C", "1a", 0.7986, 0.1646, 0.8144], ["C", "1a", 0.8816, 0.1824, 0.1538], ["C", "1a", 0.89, 0.9538, 0.6762], ["C", "1a", 0.8957, 0.2072, 0.9124], ["C", "1a", 0.8915, 0.8325, 0.5152], ["C", "1a", 0.9779, 0.2328, 0.5137], ["H", "1a", 0.0059, 0.4634, 0.8172], ["H", "1a", 0.0798, 0.2804, 0.5635], ["H", "1a", 0.0867, 0.6311, 0.6662], ["H", "1a", 0.1177, 0.1221, 0.4722], ["H", "1a", 0.1638, 0.0501, 0.7305], ["H", "1a", 0.1646, 0.8828, 0.1588], ["H", "1a", 0.1836, 0.3335, 0.9344], ["H", "1a", 0.2357, 0.8057, 0.5894], ["H", "1a", 0.2481, 0.2217, 0.8218], ["H", "1a", 0.1685, 0.5822, 0.3174], ["H", "1a", 0.2531, 0.0918, 0.0763], ["H", "1a", 0.2516, 0.6809, 0.8221], ["H", "1a", 0.2409, 0.6862, 0.0194], ["H", "1a", 0.2875, 0.0112, 0.2867], ["H", "1a", 0.3604, 0.6625, 0.3562], ["H", "1a", 0.4206, 0.2537, 0.6655], ["H", "1a", 0.5083, 0.9874, 0.3546], ["H", "1a", 0.5185, 0.8804, 0.9749], ["H", "1a", 0.5001, 0.4521, 0.5671], ["H", "1a", 0.502, 0.2929, 0.3957], ["H", "1a", 0.5071, 0.0169, 0.5557], ["H", "1a", 0.5323, 0.4735, 0.7572], ["H", "1a", 0.5253, 0.291, 0.9936], ["H", "1a", 0.6077, 0.5044, 0.9123], ["H", "1a", 0.6025, 0.4844, 0.1122], ["H", "1a", 0.6466, 0.1009, 0.8477], ["H", "1a", 0.7275, 0.9062, 0.7163], ["H", "1a", 0.7352, 0.1122, 0.187], ["H", "1a", 0.7207, 0.7101, 0.2716], ["H", "1a", 0.827, 0.4315, 0.6868], ["H", "1a", 0.8129, 0.7104, 0.52], ["H", "1a", 0.841, 0.8137, 0.1052], ["H", "1a", 0.9029, 0.468, 0.0488], ["H", "1a", 0.8654, 0.1886, 0.3097], ["H", "1a", 0.8856, 0.37, 0.45], ["H", "1a", 0.8934, 0.499, 0.2421], ["H", "1a", 0.9464, 0.7375, 0.8854], ["H", "1a", 1.0041, 0.8464, 0.4381], ["O", "1a", 0.3325, 0.5385, 0.3505], ["O", "1a", 0.4326, 0.8698, 0.9159], ["O", "1a", 0.4381, 0.9067, 0.3234], ["O", "1a", 0.6248, 0.1508, 0.4018], ["O", "1a", 0.7905, 0.9234, 0.0381], ["O", "1a", 0.8876, 0.6377, 0.2429], ["O", "1a", 0.979, 0.2161, 0.2455]], "relaxed_in": "r²SCAN+rVV10", "starting_structure": "a measured one from the Crystallography Open Database"}, "ground_state": {"method": "r²SCAN+rVV10", "program": "dft", "energy_above_hull_meV_per_atom": 84, "magnetic_order": "none"}, "notes_on_the_results": {"notes": ["The valence band comes within 0.02 eV of its top at the zone-boundary point k = (0, 0, 0.5) too.", "Holes, whose edge lies at Γ: 4.57 mₑ at 12° from [1−10], 8.12 at 2° from [110] and 1500 normal to the ab plane, with a harmonic mean of 8.75. Their band comes within 0.02 eV of that edge at the zone-boundary point k = (0, 0, 0.5), where the gap counts as direct. Their density-of-states mass, with all bands and valleys, is 6.58 mₑ. At the edge's own wavevector, the next band lies 0.77 eV lower. Among the states within 0.1 eV of the edge, that vertical distance falls to about 0.55 eV.", "The remaining notes are on the crystal's structure and ground state.", "Its volume ends 7% smaller than in the measured structure from which it began. The calculation leaves out thermal and zero-point expansion."], "on_the_method": {"known_error": "We have no test on crystals of molecules or on bands as narrow as its holes', whose masses depend strongly on the functional, and whose real carriers often hop as small polarons."}}, "run_times": {"this_property": ["r²SCAN+rVV10 single point with band energies, 5 runs (64 atoms, 24 k-points): from 37 s (bands at 212 k-points) to 70 s (bands at 320 k-points) on 16 vCPUs (AMD EPYC), summing to 4.2 min.", "BoltzTraP2, band interpolation and Boltzmann transport (64 atoms, 2 bands, 494 irreducible k-points): 6 s on 4 vCPUs (AMD EPYC).", "Together these used 68 vCPU-minutes."]}}